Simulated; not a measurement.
{"material": "amorphous Sb₃₄As₂₂Se₄₄", "family": "infrared chalcogenide glasses", "design": {"base": "Se", "second": "Sb", "second_percent": 34, "third": "As", "third_percent": 22, "fourth": null, "fourth_percent": 0}, "nominal_atomic_percent": {"As": 22.0, "Sb": 34.0, "Se": 44.0}, "method": "One cell of this glass, which learned potentials quenched from the melt and DFT then relaxed. One cell's values scatter about the glass's. The melts were cooled under a load, which was chosen to bring six trial glasses near their measured densities. So fast a quench leaves more disorder than a real glass has, and the composition may really crystallise or unmix. VASP then calculated the cells in r²SCAN+rVV10 at one k-point, without spin. A cell counts as relaxed if no force is over 0.15 eV/Å. A learned potential proposes how the ions follow a strain or a field, and directions in which it slides are pinned. That can leave one cell's modulus a fifth too high. The moduli are Voigt's averages, an upper bound. Neighbours are counted within 0.4 Å of the sum of their covalent radii but not across four-membered rings, and their means are over the atoms. The mean bond length averages each kind of bond's median. The formation energy is from the elements' crystals and molecules, whose runs had their own cutoff and k-meshes, with no correction. The electrons' responses are plain r²SCAN's. The spectrum is of independent electrons on a finer mesh, with the empty bands raised by HSE06's shift. Tauc's line is fitted where α is 100,000 to 400,000 per cm. The index is at 1550 nm, from that spectrum alone. The index leaves out the defects' absorption, below the Tauc gap or under 0.25 eV in r²SCAN. A nearly gapless cell's index can be a fifth from the others'.", "check_against_measurements": {"summary": "Against measurements on chalcogenide films and glasses, this method's mean error, and its root-mean-square error in a change, were: density 3% low and 4% (32 cases, and 1 with no value); Young's modulus 14% low and 20% (32 cases); index 7% high and 11% (18 cases); dielectric constant κ 4% high and 24% (8 cases, and 2 with no value); Tauc gap 22% low and 29% (27 cases). Over amorphous materials of all sorts, they were 1% high and 2% for 50 bond lengths, and 1% high and 13% for 53 coordination numbers. Between like materials the Tauc gap did no better than predicting no change. There were too few cases to judge dielectric constant κ. No formation energy or thermal conductivity was compared.", "properties": {"density": {"bar": "met", "least_change_taken_as_resolved": "10%"}, "Young's modulus": {"bar": "missed, with an error in a change of 20%, against a bar of 13% and 44% for predicting no change", "least_change_taken_as_resolved": "22%"}, "refractive index": {"bar": "missed, with an error in a change of 11%, against a bar of 3.5% and 22% for predicting no change", "least_change_taken_as_resolved": "13%"}, "mean bond length": {"bar": "missed, with an error in a change of 2.7% among films, against a bar of 2% and 22% for predicting no change", "least_change_taken_as_resolved": "4%"}, "mean coordination number": {"bar": "missed, with an error in a change of 13% (15% among films), against a bar of 10% and 69% for predicting no change", "least_change_taken_as_resolved": "17%"}}, "failed": {"Tauc gap, between like materials": "an error in a change of 29%, against a bar of 9% and 24% for predicting no change"}}, "atoms_in_the_cell": {"As": 22, "Sb": 34, "Se": 44}, "density_g_per_cm3": 5.103, "youngs_modulus_gpa": 20.497, "mean_coordination": 2.68, "mean_bond_length_angstrom": 2.612, "formation_energy_ev_per_atom": -0.068, "static_dielectric_constant": 21.365, "refractive_index": 3.551, "tauc_gap_ev": 1.069, "bulk_modulus_gpa": 16.887, "shear_modulus_gpa": 7.897, "electronic_dielectric_constant": 11.451, "hse06_gap_between_levels_at_gamma_ev": 0.925, "failures": [], "structure_from_the_learned_potential": {"cubic_cell_side_angstrom": 14.276, "positions_angstrom": {"As": [[6.16, 2.695, 8.112], [12.983, 12.961, 7.389], [11.333, 4.311, 7.533], [5.459, 3.39, 4.312], [8.108, 12.829, 9.95], [8.889, 1.647, 6.05], [6.746, 13.949, 13.56], [6.856, 0.599, 7.033], [4.459, 3.671, 6.591], [12.693, 7.42, 5.96], [12.433, 2.906, 9.224], [8.711, 13.995, 12.006], [11.009, 12.731, 5.918], [5.373, 12.035, 12.886], [3.272, 13.266, 13.323], [12.516, 0.116, 2.475], [12.576, 3.847, 5.436], [14.142, 0.688, 4.281], [13.167, 5.922, 7.861], [0.249, 12.814, 5.439], [12.681, 11.414, 4.67], [9.522, 10.879, 1.028]], "Sb": [[11.442, 13.557, 11.731], [2.788, 10.937, 9.313], [11.313, 9.624, 12.035], [2.33, 1.781, 9.157], [2.319, 4.386, 12.108], [0.242, 13.234, 10.847], [2.913, 8.167, 2.462], [13.006, 10.251, 7.668], [13.902, 7.108, 11.511], [6.921, 9.732, 9.592], [1.583, 7.663, 8.274], [6.916, 7.182, 12.84], [11.287, 4.209, 11.349], [11.998, 4.341, 1.155], [4.045, 6.998, 9.847], [1.343, 2.323, 0.821], [14.112, 6.606, 3.801], [13.938, 0.106, 0.204], [7.724, 12.777, 1.443], [5.065, 10.015, 5.015], [3.941, 12.394, 6.179], [8.288, 9.251, 2.845], [8.491, 1.433, 9.85], [7.879, 3.61, 13.016], [7.24, 5.093, 3.138], [5.317, 0.433, 4.861], [9.076, 1.587, 1.744], [10.283, 6.693, 5.072], [5.589, 10.506, 0.813], [0.659, 4.218, 6.803], [7.025, 6.325, 7.253], [10.058, 10.569, 7.242], [3.944, 4.719, 1.026], [2.242, 12.424, 1.38]], "Se": [[13.974, 3.346, 2.569], [2.142, 6.305, 6.108], [4.826, 1.675, 9.909], [8.438, 0.407, 3.969], [8.892, 4.126, 10.305], [2.585, 0.648, 2.356], [1.808, 6.261, 1.073], [1.304, 1.329, 11.52], [0.563, 9.047, 3.219], [4.497, 12.055, 2.64], [11.459, 6.685, 10.578], [8.214, 3.912, 5.721], [7.367, 11.055, 4.499], [12.117, 11.713, 13.399], [10.984, 1.008, 9.102], [5.0, 12.129, 8.542], [8.838, 9.684, 13.345], [13.046, 8.378, 13.584], [1.817, 11.685, 12.257], [5.758, 4.834, 12.215], [8.041, 7.498, 10.462], [12.446, 11.989, 2.4], [12.372, 1.487, 5.718], [3.278, 1.642, 6.112], [6.539, 7.026, 4.821], [10.444, 9.187, 4.282], [4.813, 9.293, 11.044], [5.638, 6.599, 1.544], [10.162, 11.624, 9.728], [13.722, 10.285, 10.174], [2.876, 6.93, 12.189], [11.985, 1.34, 13.27], [11.991, 6.712, 2.209], [5.644, 8.677, 7.496], [8.955, 5.821, 13.83], [2.199, 4.502, 9.537], [2.088, 9.861, 6.944], [3.305, 4.056, 3.455], [14.063, 4.723, 12.666], [10.312, 3.547, 2.958], [1.585, 13.205, 8.618], [9.417, 7.238, 7.506], [6.771, 2.765, 1.242], [3.119, 9.581, 0.287]]}}, "structure_relaxed_by_dft": {"cubic_cell_side_angstrom": 14.445, "positions_angstrom": {"As": [[6.486, 2.283, 8.024], [12.677, 12.811, 7.687], [11.702, 4.312, 7.371], [5.524, 3.227, 4.195], [7.855, 13.513, 10.264], [9.172, 1.346, 5.909], [6.115, 14.372, 13.617], [7.155, 0.184, 6.904], [4.748, 3.352, 6.554], [13.039, 7.569, 5.75], [12.545, 3.21, 9.444], [8.469, 14.219, 12.537], [10.836, 12.522, 6.035], [4.79, 12.641, 12.473], [2.763, 13.669, 13.452], [12.513, 14.172, 3.072], [13.233, 3.62, 5.51], [0.032, 0.066, 4.598], [13.303, 6.18, 7.787], [14.37, 12.386, 5.91], [12.513, 11.025, 4.968], [8.629, 11.44, 1.001]], "Sb": [[11.318, 13.657, 12.257], [2.813, 11.586, 9.667], [11.09, 9.75, 12.284], [2.586, 1.815, 9.024], [2.379, 4.661, 12.325], [14.397, 14.263, 10.79], [2.842, 8.472, 1.927], [12.569, 10.175, 8.306], [14.046, 7.685, 11.989], [6.808, 10.327, 9.2], [1.767, 7.671, 8.823], [6.681, 6.828, 13.318], [11.247, 4.896, 11.161], [12.904, 3.849, 1.376], [4.355, 7.043, 9.955], [1.485, 1.73, 0.816], [0.226, 6.514, 3.927], [13.892, 13.991, 0.761], [6.734, 13.31, 1.543], [5.246, 9.866, 5.086], [3.735, 12.22, 5.904], [8.022, 9.349, 2.788], [8.524, 1.72, 10.517], [8.598, 3.788, 13.254], [7.719, 4.74, 3.726], [5.341, 0.004, 4.87], [9.932, 1.195, 1.739], [10.615, 6.763, 4.786], [4.995, 10.189, 13.626], [0.802, 4.478, 7.156], [7.936, 6.602, 8.129], [9.72, 10.719, 7.761], [4.049, 4.767, 1.201], [2.476, 12.518, 1.417]], "Se": [[0.465, 3.049, 2.838], [2.365, 6.562, 6.542], [5.038, 1.418, 9.807], [8.429, 0.495, 3.778], [9.052, 4.783, 9.785], [3.453, 0.581, 2.067], [1.907, 6.254, 0.932], [1.594, 1.682, 11.496], [0.708, 8.993, 3.297], [4.898, 11.452, 1.732], [11.888, 7.348, 10.492], [8.597, 3.727, 6.018], [7.483, 11.075, 4.694], [11.442, 11.848, 13.99], [10.974, 1.347, 9.561], [4.783, 12.566, 8.232], [7.824, 10.298, 13.513], [12.597, 8.482, 14.0], [0.959, 12.443, 12.42], [6.156, 4.363, 12.566], [8.106, 8.277, 10.209], [12.583, 11.795, 2.729], [13.36, 1.358, 6.295], [3.439, 1.387, 6.109], [7.249, 6.913, 4.93], [10.514, 8.98, 3.363], [4.681, 9.663, 10.783], [5.847, 6.621, 1.376], [9.961, 12.46, 9.765], [13.107, 10.698, 10.81], [3.392, 7.071, 12.408], [12.511, 1.151, 13.648], [12.704, 6.291, 2.198], [5.793, 8.757, 7.383], [9.143, 6.243, 13.997], [2.846, 4.651, 9.798], [1.88, 10.064, 7.745], [3.719, 4.76, 3.76], [14.221, 5.116, 12.51], [11.025, 3.124, 3.043], [1.37, 13.786, 8.615], [10.113, 7.665, 7.231], [7.751, 2.468, 0.892], [2.153, 10.011, 14.379]]}}, "run_times": ["melt and quench on a learned NEP in LAMMPS, and an anneal on PET-MAD-S 1.6, 6 runs (100 atoms): 1,034 to 1,379 s each on 4 vCPUs (AMD EPYC).", "r²SCAN+rVV10 relaxation in VASP, 6 runs (100 atoms): 827 to 1,968 s each on 16 vCPUs (AMD EPYC).", "r²SCAN response to a field in VASP, 3 runs (100 atoms): 1,358 to 3,159 s each on 16 vCPUs (AMD EPYC, Intel Xeon).", "r²SCAN+rVV10 elastic constants in VASP, 6 runs (100 atoms): 671 to 1,204 s each on 16 vCPUs (AMD EPYC).", "HSE06 levels in VASP, 4 runs (100 atoms): 202 to 236 s each on 16 vCPUs (AMD EPYC).", "r²SCAN optical spectrum in VASP, 4 runs (100 atoms): 449 to 767 s each on 16 vCPUs (AMD EPYC).", "r²SCAN+rVV10 force constants in VASP, 2 runs (100 atoms): 473 to 600 s each on 16 vCPUs (AMD EPYC).", "r²SCAN response to a field in VASP, with no result: 5,511 s on 16 vCPUs (AMD EPYC)."]}